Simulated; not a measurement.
{"subject": "A step of wet etching: the Hf–N bond of Hf(NH₂)₃–NHHf(NH₂)₃, attacked in water by HF₂⁻, with 3 further water molecules", "context": "The cluster is a free molecule that stands for one site of a nitrogen-rich nitride of Hf, with no lattice to hold it. A metal starts with at most four neighbours here, fewer than it has in many solids, and so may react far more easily than its film. Its levels include its uptake of water, which is taken to be fast, so they aren't like for like with a nonmetal's. It can take up only the case's own few waters, which it shares with any second metal, so it may still have too few. The etchant is met in buffered and dilute HF. Clusters and etchants are crossed systematically, so this needn't be a workable etch, and one step's rate isn't a film's etch rate.", "cluster_smiles": "[NH2][Hf]([NH2])([NH2])[NH:2][Hf:1]([NH2])([NH2])[NH2]", "etchant_smiles": "[F-:3].F", "numbered_atoms": "1 is the centre, 2 leaves it, and 3 or an atom like it attacks. Protons on N, O, S and halogens are free to move, so the names are of the starting forms.", "total_charge": -1, "method": {"search": "A learned potential (OrbMol-v2), with a correction for the solvent that we fitted to DFT, searched at random for the complexes, intermediates and saddles, with protons passing directly or by way of the other molecules. It kept only paths on which the named etchant breaks the named bond, though a water may bind the centre too, and which leave the cluster's other bonds whole. So an attack by another of the molecules, on another bond or on a capping group may be faster. It also left out structures with a further bridge to a metal, which can be much lower. Most of that search ran on a quicker network that we taught to copy the potential, which then refined the lowest. A second search tried more of the waters on each metal, and other ways of sharing them and their protons, at the minima and saddles of the likelier paths, and a third did so again at those that then seemed to decide the barrier. DFT converged those that seemed clearly lower, and ωB97M-V chose among them. B3LYP-D4 binds each of a metal's ligands about 10 kJ/mol more weakly than ωB97M-V. That, and its liking for H₃O⁺, were then allowed for in choosing those forms, the paths and the side wells. All structures are closed shells, so no path by way of radicals, or of the solid's own electrons and holes, was searched.", "structures_and_vibrations": "B3LYP-D4 in PySCF, in a C-PCM continuum of water with SMD's radii (but at least 2 Å for metals), then converged the lowest candidates, followed each saddle downhill to both its ends by relaxations in short steps, and gave the vibrations, by differences of its forces. Its basis is def2-SVP on H to F, and def2-TZVP on heavier atoms without the main groups' f functions, with diffuse functions on N, chalcogens and halogens. Every structure, vibration and energy here is from DFT or beyond. ", "energies": "Final energies are single points by PySCF, in the def2-TZVPD basis with density fitting, in SMD's continuum of water at 25 °C, with SMD18's radii for Br and I and at least 2 Å for each metal. Elements past Kr have def2's scalar-relativistic core potentials, and there is no other relativity, no spin–orbit coupling and no counterpoise correction. The second continuum is C-PCM, with 1.2 times the van der Waals radii (1.32 Å for H, and at least 2.4 Å for metals) and no surface tensions. The values in a vacuum are on the same structures. There most ions with two or more negative charges don't bind their last electrons, which only the basis holds in. CCSD(T) is a composite estimate of its basis limit in a vacuum, with ωB97M-V's solvation energy added: Hartree–Fock in quadruple zeta, MP2's correlation extrapolated from triple and quadruple zeta (both by PySCF), and Psi4's DLPNO-CCSD(T) less its local MP2 in triple zeta, with its normal cut-offs, but for a tight one on pairs and looser ones on triples. The bases are jun-cc-pV(n+d)Z for H, B to F and Al to Cl, cc-pwCVnZ for the d block, and aug-cc-pwCVnZ less its highest diffuse shell for the heavier p block, with core potentials from Cu on. The d block's outer cores and the heavier p block's d shells are correlated, and other cores are frozen. On 14 small reactions of ours, the local approximation was 0.014 eV (0.6% of their mean size) from canonical CCSD(T) on average, and at most 0.04 eV (3%), and bound every complex a little too weakly.", "charges_and_bond_orders": "Charges, Wiberg's bond orders (both in intrinsic atomic orbitals) and frontier levels are ωB97M-V's in SMD. Atoms are numbered by their lines in that point's own structure, and angles are in degrees.", "free_energies": "A free energy adds to each method's energy the zero-point and thermal terms of a rigid rotor and harmonic oscillator, with Grimme's free-rotor entropy for soft modes, at 1 mol/L. Each state is the lowest arrangement that was found for it, with no symmetry number or entropy of conformers, so values are for one bond. Changes of conformer and of hydrogen bonds, the moves of protons away from an intermediate's centre or within the reactants' and products' complexes, and a metal's uptake of water are all taken to be fast.", "barriers_and_rates": "The barrier is the largest rise in free energy along the path, from the separate reactants, their complex, or any intermediate that is reached before that rise's top. B3LYP-D4, with estimated thermal terms, judges which minima off the path are so reached. But where such a minimum seemed deep enough to raise the barrier, and its way in lay within about 30 kJ/mol of that top, ωB97M-V at 25 °C settles it for all methods. Every method's barrier is along the path that is lowest by ωB97M-V, which needn't be its own lowest. Rates are Eyring's, with no tunnelling or recrossing. The continuum is that of pure water at 25 °C at every temperature, which is a rough stand-in for a hot or concentrated bath, and its own entropy is counted in the energy. Bringing molecules together costs a gas's entropy here, so a barrier from the separate reactants probably grows too fast with temperature, by roughly 15 kJ/mol in 100 K, and these rates give no reliable activation energy."}, "known_errors": "These calculations missed their check against measurements, in every method. On 31 measured rates of molecules in water, ωB97M-V's barriers are 13 kJ/mol (17%) off on average, which is over a hundredfold in rate. It orders 49 of 53 clearly different pairs of molecules' rates rightly, but its differences are about as far off as the measured ones are large. Against 19 etch rates of Si, Ge and their compounds, each taken as one site's barrier, it's 27 kJ/mol (30%) off, and orders only 16 of 21 clear pairs rightly, so it doesn't predict selectivities. Its 22 activation energies are 30 kJ/mol (51%) too low on average. No molecule tested an oxidation, fluoride's attack on Si, or any bond of Si or Ge but Si–O, and nothing tested HfO₂, ZrO₂, a low-k film or any III–V compound but AlN. For metals, ωB97M-V's barriers are 15 kJ/mol (29%) too low on average for eight exchanges on dissolved Al and Ga. Against nine etch rates of metals' oxides they are 44 (54%) too low, and order only 8 of 14 clear pairs rightly. In our own tests, three new searches in place of the one, with an earlier and less thorough way of following them up, moved 102 barriers by 4 kJ/mol (6%) on average, 13 of them by over 10, and by at most 26. Converging and vibrating the structures again in a triple-zeta basis on every atom moved 21 smaller cases' barriers by 1.2 kJ/mol (1.4%) on average, and by at most 4. The forces leave out the grid's response. Adding it, on a finer grid, moved 34 structures' free energies by 0.3 kJ/mol on average (0.4% of a typical barrier), and by at most 3.", "separate_reactants": {"about": "The zero of every level is the cluster alone at 1 mol/L, and the etchant together with its waters at 1 mol/L, each in the continuum. Its metal has taken up no more water there, so the other levels include any that it then binds. The etchant's waters are arranged as in a further search, for forms with fewer hydrogen bonds, whose softer vibrations lower the free energy. ", "cluster": {"centre": "Hf6", "centre's_charge": 1.6, "centre's_neighbours": [{"atoms": "Hf6–N5", "group": "NH(Hf), which leaves", "length_ang": 2.068, "bond_order": 0.91, "charge": -1.07, "hydrogen_bonds_accepted": 0}, {"atoms": "Hf6–N7", "group": "NH₂", "length_ang": 2.078, "bond_order": 0.91, "charge": -1.01, "hydrogen_bonds_accepted": 0, "angle_from_the_leaving_atom": 111}, {"atoms": "Hf6–N8", "group": "NH₂", "length_ang": 2.075, "bond_order": 0.92, "charge": -1.01, "hydrogen_bonds_accepted": 0, "angle_from_the_leaving_atom": 110}, {"atoms": "Hf6–N9", "group": "NH₂", "length_ang": 2.07, "bond_order": 0.95, "charge": -1.0, "hydrogen_bonds_accepted": 0, "angle_from_the_leaving_atom": 111}], "highest_filled_eV": -8.891, "lowest_empty_eV": 0.683}, "etchant_with_its_waters": {"molecules": "HF₂⁻ + 3 H₂O", "highest_filled_eV": -11.33, "imaginary_modes_counted_as_real_per_cm": ["52i"]}}, "mechanism": "binding first: the metal takes a new group, beside its waters or in place of one, and the bond breaks afterwards", "lowest_path_found": [{"point": "the reactants' complex", "molecules": "Hf₂H₂₀N₇O₃⁺ + 2 F⁻", "free_energy_at_25_C_kJ_per_mol": {"ωB97M-V": -318.8, "PBE0-D3(BJ)": -301.1, "r²SCAN-D4": -329.0, "LC-ωPBE-D3(BJ)": -335.2, "ωB97M-V in C-PCM": -296.0}, "energy_without_thermal_terms_by_ωB97M-V_kJ_per_mol": -475.2, "centre": "Hf6", "centre's_charge": 1.53, "centre's_neighbours": [{"atoms": "Hf6–N5", "group": "NH₂(Hf), which leaves", "length_ang": 2.258, "bond_order": 0.52, "charge": -0.96, "hydrogen_bonds_accepted": 0}, {"atoms": "Hf6–N7", "group": "NH₃", "length_ang": 2.352, "bond_order": 0.39, "charge": -0.81, "hydrogen_bonds_accepted": 0, "angle_from_the_leaving_atom": 136}, {"atoms": "Hf6–N8", "group": "NH₂", "length_ang": 2.096, "bond_order": 0.91, "charge": -0.99, "hydrogen_bonds_accepted": 0, "angle_from_the_leaving_atom": 97}, {"atoms": "Hf6–N9", "group": "NH₃", "length_ang": 2.411, "bond_order": 0.33, "charge": -0.83, "hydrogen_bonds_accepted": 0, "angle_from_the_leaving_atom": 79}, {"atoms": "Hf6–O13", "group": "O", "length_ang": 1.851, "bond_order": 1.59, "charge": -0.98, "hydrogen_bonds_accepted": 0, "angle_from_the_leaving_atom": 110}]}, {"point": "saddle 1", "what": "Between the two ends of its descents, Hf6–F11 forms.", "unstable_mode_per_cm": "71i", "that_mode_mostly_changes": ["Hf6–F11"], "free_energy_at_25_C_kJ_per_mol": {"ωB97M-V": -310.1, "PBE0-D3(BJ)": -293.2, "r²SCAN-D4": -320.8, "LC-ωPBE-D3(BJ)": -327.3, "ωB97M-V in C-PCM": -284.5}, "energy_without_thermal_terms_by_ωB97M-V_kJ_per_mol": -467.3, "centre": "Hf6", "centre's_charge": 1.54, "centre's_neighbours": [{"atoms": "Hf6–N5", "group": "NH₂(Hf), which leaves", "length_ang": 2.258, "bond_order": 0.51, "charge": -0.97, "hydrogen_bonds_accepted": 0}, {"atoms": "Hf6–N7", "group": "NH₃", "length_ang": 2.387, "bond_order": 0.34, "charge": -0.82, "hydrogen_bonds_accepted": 0, "angle_from_the_leaving_atom": 80}, {"atoms": "Hf6–N8", "group": "NH₂", "length_ang": 2.093, "bond_order": 0.91, "charge": -0.99, "hydrogen_bonds_accepted": 0, "angle_from_the_leaving_atom": 97}, {"atoms": "Hf6–N9", "group": "NH₃", "length_ang": 2.34, "bond_order": 0.39, "charge": -0.81, "hydrogen_bonds_accepted": 0, "angle_from_the_leaving_atom": 143}, {"atoms": "Hf6–F11", "group": "F", "length_ang": 3.287, "bond_order": 0.04, "charge": -0.78, "hydrogen_bonds_accepted": 3, "angle_from_the_leaving_atom": 88}, {"atoms": "Hf6–O13", "group": "O", "length_ang": 1.848, "bond_order": 1.6, "charge": -0.97, "hydrogen_bonds_accepted": 0, "angle_from_the_leaving_atom": 107}]}, {"point": "intermediate 1", "what": "an intermediate with the bond whole, and a new group other than water on the metal", "molecules": "Hf₂H₂₀N₇O₃F + F⁻", "free_energy_at_25_C_kJ_per_mol": {"ωB97M-V": -383.5, "PBE0-D3(BJ)": -359.3, "r²SCAN-D4": -386.6, "LC-ωPBE-D3(BJ)": -401.1, "ωB97M-V in C-PCM": -368.0}, "energy_without_thermal_terms_by_ωB97M-V_kJ_per_mol": -527.0, "centre": "Hf6", "centre's_charge": 1.53, "centre's_neighbours": [{"atoms": "Hf6–N5", "group": "NH₂(Hf), which leaves", "length_ang": 2.317, "bond_order": 0.42, "charge": -0.97, "hydrogen_bonds_accepted": 0}, {"atoms": "Hf6–N7", "group": "NH₃", "length_ang": 2.542, "bond_order": 0.23, "charge": -0.82, "hydrogen_bonds_accepted": 0, "angle_from_the_leaving_atom": 80}, {"atoms": "Hf6–N8", "group": "NH₂", "length_ang": 2.116, "bond_order": 0.85, "charge": -1.02, "hydrogen_bonds_accepted": 0, "angle_from_the_leaving_atom": 94}, {"atoms": "Hf6–N9", "group": "NH₃", "length_ang": 2.413, "bond_order": 0.32, "charge": -0.82, "hydrogen_bonds_accepted": 0, "angle_from_the_leaving_atom": 79}, {"atoms": "Hf6–F10", "group": "F", "length_ang": 2.054, "bond_order": 0.58, "charge": -0.64, "hydrogen_bonds_accepted": 0, "angle_from_the_leaving_atom": 154}, {"atoms": "Hf6–O13", "group": "O", "length_ang": 1.889, "bond_order": 1.41, "charge": -1.01, "hydrogen_bonds_accepted": 1, "angle_from_the_leaving_atom": 99}]}, {"point": "saddle 2", "what": "Between the two ends of its descents, H25 moves from O14 to N8.", "unstable_mode_per_cm": "1140i", "that_mode_mostly_changes": ["N8–H25", "O14–H25"], "free_energy_at_25_C_kJ_per_mol": {"ωB97M-V": -371.3, "PBE0-D3(BJ)": -352.2, "r²SCAN-D4": -382.4, "LC-ωPBE-D3(BJ)": -391.0, "ωB97M-V in C-PCM": -365.2}, "energy_without_thermal_terms_by_ωB97M-V_kJ_per_mol": -503.2, "centre": "Hf6", "centre's_charge": 1.59, "centre's_neighbours": [{"atoms": "Hf6–N5", "group": "NH₂(Hf), which leaves", "length_ang": 2.252, "bond_order": 0.51, "charge": -0.99, "hydrogen_bonds_accepted": 0}, {"atoms": "Hf6–N7", "group": "NH₃", "length_ang": 2.502, "bond_order": 0.25, "charge": -0.84, "hydrogen_bonds_accepted": 0, "angle_from_the_leaving_atom": 80}, {"atoms": "Hf6–N8", "group": "NH₂", "length_ang": 2.23, "bond_order": 0.54, "charge": -0.92, "hydrogen_bonds_accepted": 1, "angle_from_the_leaving_atom": 98}, {"atoms": "Hf6–N9", "group": "NH₃", "length_ang": 2.4, "bond_order": 0.33, "charge": -0.79, "hydrogen_bonds_accepted": 0, "angle_from_the_leaving_atom": 82}, {"atoms": "Hf6–F11", "group": "F", "length_ang": 2.047, "bond_order": 0.6, "charge": -0.62, "hydrogen_bonds_accepted": 0, "angle_from_the_leaving_atom": 157}, {"atoms": "Hf6–O13", "group": "O", "length_ang": 1.882, "bond_order": 1.44, "charge": -1.01, "hydrogen_bonds_accepted": 1, "angle_from_the_leaving_atom": 93}], "other_changing_bonds": [{"atoms": "N8–H25", "length_ang": 1.316, "bond_order": 0.41}, {"atoms": "O14–H25", "length_ang": 1.2, "bond_order": 0.44}]}, {"point": "intermediate 2", "what": "an intermediate with the bond whole, and a new group other than water on the metal", "molecules": "Hf₂H₂₀N₇O₃F + F⁻", "free_energy_at_25_C_kJ_per_mol": {"ωB97M-V": -377.5, "PBE0-D3(BJ)": -353.3, "r²SCAN-D4": -380.4, "LC-ωPBE-D3(BJ)": -395.3, "ωB97M-V in C-PCM": -361.9}, "energy_without_thermal_terms_by_ωB97M-V_kJ_per_mol": -520.2, "centre": "Hf6", "centre's_charge": 1.6, "centre's_neighbours": [{"atoms": "Hf6–N5", "group": "NH₂(Hf), which leaves", "length_ang": 2.223, "bond_order": 0.56, "charge": -0.96, "hydrogen_bonds_accepted": 0}, {"atoms": "Hf6–N7", "group": "NH₃", "length_ang": 2.51, "bond_order": 0.25, "charge": -0.84, "hydrogen_bonds_accepted": 0, "angle_from_the_leaving_atom": 82}, {"atoms": "Hf6–N8", "group": "NH₃", "length_ang": 2.321, "bond_order": 0.39, "charge": -0.84, "hydrogen_bonds_accepted": 0, "angle_from_the_leaving_atom": 91}, {"atoms": "Hf6–N9", "group": "NH₃", "length_ang": 2.387, "bond_order": 0.35, "charge": -0.79, "hydrogen_bonds_accepted": 0, "angle_from_the_leaving_atom": 160}, {"atoms": "Hf6–F11", "group": "F", "length_ang": 2.028, "bond_order": 0.63, "charge": -0.61, "hydrogen_bonds_accepted": 0, "angle_from_the_leaving_atom": 99}, {"atoms": "Hf6–O13", "group": "O", "length_ang": 1.87, "bond_order": 1.51, "charge": -1.02, "hydrogen_bonds_accepted": 0, "angle_from_the_leaving_atom": 100}]}, {"point": "saddle 3", "what": "Between the two ends of its descents, Hf6–F10 forms.", "unstable_mode_per_cm": "83i", "that_mode_mostly_changes": ["Hf6–F10"], "free_energy_at_25_C_kJ_per_mol": {"ωB97M-V": -352.0, "PBE0-D3(BJ)": -322.2, "r²SCAN-D4": -355.2, "LC-ωPBE-D3(BJ)": -366.3, "ωB97M-V in C-PCM": -330.2}, "energy_without_thermal_terms_by_ωB97M-V_kJ_per_mol": -500.8, "centre": "Hf6", "centre's_charge": 1.63, "centre's_neighbours": [{"atoms": "Hf6–N5", "group": "NH₂(Hf), which leaves", "length_ang": 2.249, "bond_order": 0.53, "charge": -0.96, "hydrogen_bonds_accepted": 0}, {"atoms": "Hf6–N7", "group": "NH₃", "length_ang": 2.428, "bond_order": 0.3, "charge": -0.83, "hydrogen_bonds_accepted": 0, "angle_from_the_leaving_atom": 95}, {"atoms": "Hf6–N8", "group": "NH₃", "length_ang": 2.361, "bond_order": 0.36, "charge": -0.81, "hydrogen_bonds_accepted": 0, "angle_from_the_leaving_atom": 80}, {"atoms": "Hf6–N9", "group": "NH₃", "length_ang": 2.362, "bond_order": 0.37, "charge": -0.8, "hydrogen_bonds_accepted": 0, "angle_from_the_leaving_atom": 156}, {"atoms": "Hf6–F10", "group": "F", "length_ang": 3.082, "bond_order": 0.08, "charge": -0.83, "hydrogen_bonds_accepted": 3, "angle_from_the_leaving_atom": 135}, {"atoms": "Hf6–F11", "group": "F", "length_ang": 2.043, "bond_order": 0.6, "charge": -0.6, "hydrogen_bonds_accepted": 1, "angle_from_the_leaving_atom": 80}, {"atoms": "Hf6–O13", "group": "O", "length_ang": 1.876, "bond_order": 1.41, "charge": -1.0, "hydrogen_bonds_accepted": 1, "angle_from_the_leaving_atom": 107}]}, {"point": "intermediate 3", "what": "an intermediate with the bond whole, and a new group other than water on the metal", "molecules": "Hf₂H₂₀N₇O₃F₂⁻", "free_energy_at_25_C_kJ_per_mol": {"ωB97M-V": -419.6, "PBE0-D3(BJ)": -381.6, "r²SCAN-D4": -421.7, "LC-ωPBE-D3(BJ)": -427.8, "ωB97M-V in C-PCM": -399.7}, "energy_without_thermal_terms_by_ωB97M-V_kJ_per_mol": -564.0, "centre": "Hf6", "centre's_charge": 1.59, "centre's_neighbours": [{"atoms": "Hf6–N5", "group": "NH₂(Hf), which leaves", "length_ang": 2.307, "bond_order": 0.47, "charge": -0.96, "hydrogen_bonds_accepted": 0}, {"atoms": "Hf6–N7", "group": "NH₃", "length_ang": 2.419, "bond_order": 0.34, "charge": -0.79, "hydrogen_bonds_accepted": 0, "angle_from_the_leaving_atom": 71}, {"atoms": "Hf6–N8", "group": "NH₃", "length_ang": 2.435, "bond_order": 0.33, "charge": -0.77, "hydrogen_bonds_accepted": 0, "angle_from_the_leaving_atom": 145}, {"atoms": "Hf6–N9", "group": "NH₃", "length_ang": 2.526, "bond_order": 0.24, "charge": -0.81, "hydrogen_bonds_accepted": 0, "angle_from_the_leaving_atom": 80}, {"atoms": "Hf6–F10", "group": "F", "length_ang": 2.087, "bond_order": 0.52, "charge": -0.67, "hydrogen_bonds_accepted": 0, "angle_from_the_leaving_atom": 132}, {"atoms": "Hf6–F11", "group": "F", "length_ang": 2.096, "bond_order": 0.51, "charge": -0.67, "hydrogen_bonds_accepted": 0, "angle_from_the_leaving_atom": 75}, {"atoms": "Hf6–O13", "group": "O", "length_ang": 1.901, "bond_order": 1.34, "charge": -1.04, "hydrogen_bonds_accepted": 1, "angle_from_the_leaving_atom": 105}]}, {"point": "saddle 4", "what": "Between the two ends of its descents, H30 moves from N7 to O14.", "unstable_mode_per_cm": "852i", "that_mode_mostly_changes": ["N7–H30", "O14–H30"], "free_energy_at_25_C_kJ_per_mol": {"ωB97M-V": -387.7, "PBE0-D3(BJ)": -358.2, "r²SCAN-D4": -400.2, "LC-ωPBE-D3(BJ)": -400.8, "ωB97M-V in C-PCM": -348.3}, "energy_without_thermal_terms_by_ωB97M-V_kJ_per_mol": -526.5, "centre": "Hf6", "centre's_charge": 1.56, "centre's_neighbours": [{"atoms": "Hf6–N5", "group": "NH₂(Hf), which leaves", "length_ang": 2.445, "bond_order": 0.3, "charge": -0.98, "hydrogen_bonds_accepted": 0}, {"atoms": "Hf6–N7", "group": "NH₂", "length_ang": 2.273, "bond_order": 0.52, "charge": -0.93, "hydrogen_bonds_accepted": 1, "angle_from_the_leaving_atom": 97}, {"atoms": "Hf6–N8", "group": "NH₃", "length_ang": 2.485, "bond_order": 0.3, "charge": -0.79, "hydrogen_bonds_accepted": 0, "angle_from_the_leaving_atom": 80}, {"atoms": "Hf6–N9", "group": "NH₃", "length_ang": 2.482, "bond_order": 0.3, "charge": -0.79, "hydrogen_bonds_accepted": 0, "angle_from_the_leaving_atom": 80}, {"atoms": "Hf6–F10", "group": "F", "length_ang": 2.113, "bond_order": 0.48, "charge": -0.65, "hydrogen_bonds_accepted": 1, "angle_from_the_leaving_atom": 82}, {"atoms": "Hf6–F11", "group": "F", "length_ang": 2.089, "bond_order": 0.52, "charge": -0.66, "hydrogen_bonds_accepted": 0, "angle_from_the_leaving_atom": 84}, {"atoms": "Hf6–O13", "group": "O", "length_ang": 1.907, "bond_order": 1.37, "charge": -1.11, "hydrogen_bonds_accepted": 0, "angle_from_the_leaving_atom": 165}], "other_changing_bonds": [{"atoms": "N7–H30", "length_ang": 1.392, "bond_order": 0.36}, {"atoms": "O14–H30", "length_ang": 1.149, "bond_order": 0.49}], "other_imaginary_modes_counted_as_real_per_cm": ["41i"]}, {"point": "intermediate 4", "what": "an intermediate with the bond whole, and a new group other than water on the metal", "molecules": "Hf₂H₂₀N₇O₃F₂⁻", "free_energy_at_25_C_kJ_per_mol": {"ωB97M-V": -409.5, "PBE0-D3(BJ)": -372.4, "r²SCAN-D4": -407.1, "LC-ωPBE-D3(BJ)": -418.7, "ωB97M-V in C-PCM": -399.1}, "energy_without_thermal_terms_by_ωB97M-V_kJ_per_mol": -553.8, "centre": "Hf6", "centre's_charge": 1.67, "centre's_neighbours": [{"atoms": "Hf6–N5", "group": "NH₂(Hf), which leaves", "length_ang": 2.309, "bond_order": 0.47, "charge": -0.94, "hydrogen_bonds_accepted": 0}, {"atoms": "Hf6–N7", "group": "NH₂", "length_ang": 2.149, "bond_order": 0.72, "charge": -1.02, "hydrogen_bonds_accepted": 1, "angle_from_the_leaving_atom": 110}, {"atoms": "Hf6–N8", "group": "NH₃", "length_ang": 2.423, "bond_order": 0.33, "charge": -0.79, "hydrogen_bonds_accepted": 0, "angle_from_the_leaving_atom": 72}, {"atoms": "Hf6–N9", "group": "NH₃", "length_ang": 2.466, "bond_order": 0.31, "charge": -0.78, "hydrogen_bonds_accepted": 0, "angle_from_the_leaving_atom": 139}, {"atoms": "Hf6–F10", "group": "F", "length_ang": 2.069, "bond_order": 0.57, "charge": -0.64, "hydrogen_bonds_accepted": 0, "angle_from_the_leaving_atom": 137}, {"atoms": "Hf6–F11", "group": "F", "length_ang": 2.081, "bond_order": 0.54, "charge": -0.66, "hydrogen_bonds_accepted": 0, "angle_from_the_leaving_atom": 80}, {"atoms": "Hf6–O13", "group": "OH", "length_ang": 2.089, "bond_order": 0.72, "charge": -0.94, "hydrogen_bonds_accepted": 0, "angle_from_the_leaving_atom": 76}]}, {"point": "saddle 5", "what": "Between the two ends of its descents, Hf6–N5 breaks.", "unstable_mode_per_cm": "90i", "that_mode_mostly_changes": ["N5–Hf6"], "free_energy_at_25_C_kJ_per_mol": {"ωB97M-V": -375.4, "PBE0-D3(BJ)": -339.5, "r²SCAN-D4": -379.5, "LC-ωPBE-D3(BJ)": -383.6, "ωB97M-V in C-PCM": -348.1}, "energy_without_thermal_terms_by_ωB97M-V_kJ_per_mol": -518.7, "centre": "Hf6", "centre's_charge": 1.56, "centre's_neighbours": [{"atoms": "Hf6–N5", "group": "NH₂(Hf), which leaves", "length_ang": 3.071, "bond_order": 0.13, "charge": -0.99, "hydrogen_bonds_accepted": 0}, {"atoms": "Hf6–N7", "group": "NH₃", "length_ang": 2.439, "bond_order": 0.32, "charge": -0.78, "hydrogen_bonds_accepted": 0, "angle_from_the_leaving_atom": 67}, {"atoms": "Hf6–N8", "group": "NH₂", "length_ang": 2.147, "bond_order": 0.78, "charge": -1.04, "hydrogen_bonds_accepted": 0, "angle_from_the_leaving_atom": 145}, {"atoms": "Hf6–N9", "group": "NH₃", "length_ang": 2.422, "bond_order": 0.34, "charge": -0.78, "hydrogen_bonds_accepted": 0, "angle_from_the_leaving_atom": 137}, {"atoms": "Hf6–F10", "group": "F", "length_ang": 2.071, "bond_order": 0.54, "charge": -0.62, "hydrogen_bonds_accepted": 1, "angle_from_the_leaving_atom": 65}, {"atoms": "Hf6–F11", "group": "F", "length_ang": 2.115, "bond_order": 0.47, "charge": -0.69, "hydrogen_bonds_accepted": 0, "angle_from_the_leaving_atom": 75}, {"atoms": "Hf6–O13", "group": "O", "length_ang": 1.924, "bond_order": 1.21, "charge": -1.08, "hydrogen_bonds_accepted": 1, "angle_from_the_leaving_atom": 88}]}, {"point": "the products' complex", "molecules": "HfH₁₂N₄O₂ + HfH₈N₃OF₂⁻", "free_energy_at_25_C_kJ_per_mol": {"ωB97M-V": -417.1, "PBE0-D3(BJ)": -386.3, "r²SCAN-D4": -423.3, "LC-ωPBE-D3(BJ)": -424.9, "ωB97M-V in C-PCM": -408.9}, "energy_without_thermal_terms_by_ωB97M-V_kJ_per_mol": -547.9, "centre": "Hf6", "centre's_charge": 1.56, "centre's_neighbours": [{"atoms": "Hf6–N5", "group": "NH₃(Hf), which leaves", "length_ang": 6.69, "bond_order": 0, "charge": -0.82, "hydrogen_bonds_accepted": 0}, {"atoms": "Hf6–N7", "group": "NH₃", "length_ang": 2.424, "bond_order": 0.32, "charge": -0.82, "hydrogen_bonds_accepted": 0}, {"atoms": "Hf6–N8", "group": "NH₃", "length_ang": 2.598, "bond_order": 0.22, "charge": -0.82, "hydrogen_bonds_accepted": 0}, {"atoms": "Hf6–N9", "group": "NH₂", "length_ang": 2.125, "bond_order": 0.82, "charge": -1.04, "hydrogen_bonds_accepted": 0}, {"atoms": "Hf6–F10", "group": "F", "length_ang": 2.076, "bond_order": 0.51, "charge": -0.63, "hydrogen_bonds_accepted": 1}, {"atoms": "Hf6–F11", "group": "F", "length_ang": 2.055, "bond_order": 0.56, "charge": -0.65, "hydrogen_bonds_accepted": 0}, {"atoms": "Hf6–O12", "group": "O", "length_ang": 1.89, "bond_order": 1.39, "charge": -1.03, "hydrogen_bonds_accepted": 1}]}], "barrier": {"at_25_C_kJ_per_mol": {"ωB97M-V": 44.2, "PBE0-D3(BJ)": 42.1, "r²SCAN-D4": 42.2, "LC-ωPBE-D3(BJ)": 44.2, "ωB97M-V in C-PCM": 51.6}, "range_over_the_methods_kJ_per_mol": 9.5, "that_range_as_percent_of_ωB97M-V's_barrier": 22, "by_ωB97M-V_it_runs": "from intermediate 3 to saddle 5", "its_parts_by_ωB97M-V_kJ_per_mol": {"energy_in_a_vacuum": 61.9, "the_continuum": -16.7, "zero_point_energy": -2.4, "thermal_enthalpy": -1.3, "minus_T_times_entropy": 2.6}, "the_same_rise_by_the_structures'_B3LYP-D4_kJ_per_mol": 41.5}, "rates": [{"celsius": 25, "barrier_by_ωB97M-V_kJ_per_mol": 44.2, "log10_of_the_rate_per_second_with_1_mol_per_L_of_etchant": {"ωB97M-V": 5.1, "PBE0-D3(BJ)": 5.4, "r²SCAN-D4": 5.4, "LC-ωPBE-D3(BJ)": 5.1, "ωB97M-V in C-PCM": 3.8}}, {"celsius": 80, "barrier_by_ωB97M-V_kJ_per_mol": 44.5, "log10_of_the_rate_per_second_with_1_mol_per_L_of_etchant": {"ωB97M-V": 6.3, "PBE0-D3(BJ)": 6.6, "r²SCAN-D4": 6.6, "LC-ωPBE-D3(BJ)": 6.3, "ωB97M-V in C-PCM": 5.1}}], "another_path": {"mechanism": "binding first: the metal takes a new group, beside its waters or in place of one, and the bond breaks afterwards", "points": ["the reactants' complex", "saddle 1", "intermediate 1", "saddle 2", "intermediate 2", "saddle 3", "intermediate 3", {"point": "saddle 6", "what": "Between the two ends of its descents, Hf6–N5 breaks.", "unstable_mode_per_cm": "52i", "that_mode_mostly_changes": ["N5–Hf6"], "free_energy_at_25_C_kJ_per_mol": {"ωB97M-V": -366.1, "PBE0-D3(BJ)": -338.3, "r²SCAN-D4": -378.3, "LC-ωPBE-D3(BJ)": -378.5, "ωB97M-V in C-PCM": -330.7}, "energy_without_thermal_terms_by_ωB97M-V_kJ_per_mol": -514.1, "centre": "Hf6", "centre's_charge": 1.64, "centre's_neighbours": [{"atoms": "Hf6–N5", "group": "NH₂(Hf), which leaves", "length_ang": 3.439, "bond_order": 0.08, "charge": -1.01, "hydrogen_bonds_accepted": 0}, {"atoms": "Hf6–N7", "group": "NH₃", "length_ang": 2.376, "bond_order": 0.36, "charge": -0.81, "hydrogen_bonds_accepted": 0, "angle_from_the_leaving_atom": 61}, {"atoms": "Hf6–N8", "group": "NH₃", "length_ang": 2.505, "bond_order": 0.26, "charge": -0.84, "hydrogen_bonds_accepted": 0, "angle_from_the_leaving_atom": 87}, {"atoms": "Hf6–N9", "group": "NH₃", "length_ang": 2.374, "bond_order": 0.36, "charge": -0.81, "hydrogen_bonds_accepted": 0, "angle_from_the_leaving_atom": 61}, {"atoms": "Hf6–F10", "group": "F", "length_ang": 2.046, "bond_order": 0.59, "charge": -0.63, "hydrogen_bonds_accepted": 0, "angle_from_the_leaving_atom": 139}, {"atoms": "Hf6–F11", "group": "F", "length_ang": 2.047, "bond_order": 0.59, "charge": -0.63, "hydrogen_bonds_accepted": 0, "angle_from_the_leaving_atom": 139}, {"atoms": "Hf6–O13", "group": "O", "length_ang": 1.876, "bond_order": 1.45, "charge": -1.06, "hydrogen_bonds_accepted": 0, "angle_from_the_leaving_atom": 75}]}, "the products' complex"], "barrier_at_25_C_kJ_per_mol": {"ωB97M-V": 53.5, "PBE0-D3(BJ)": 43.3, "r²SCAN-D4": 43.4, "LC-ωPBE-D3(BJ)": 49.3, "ωB97M-V in C-PCM": 69.0}}, "net_reaction": {"about": "That bond's reaction with the neutral reagent, between separate molecules in the continuum with no explicit water, each at 1 mol/L but for water, which is pure. Against eight measured equilibria, ωB97M-V's net reactions are 28 kJ/mol (109%) too favourable for the four in which HF replaces a borate's OH, and 6 (47%) off on average for the rest. Against the NBS tables (Wagman et al., J. Phys. Chem. Ref. Data 11, Suppl. 2, 1982), ωB97M-V in SMD hydrates a lone HF 14 kJ/mol (43%) too weakly, and a water 4 kJ/mol (16%) too strongly, which by itself makes the side with HF too high.", "smiles": "F + [NH2][Hf]([NH2])([NH2])[NH][Hf]([NH2])([NH2])[NH2] >> [NH2][Hf]([NH2])([NH2])[F] + [NH2][Hf]([NH2])([NH2])[NH2]", "free_energy_at_25_C_kJ_per_mol": {"ωB97M-V": -117.2, "PBE0-D3(BJ)": -113.2, "r²SCAN-D4": -119.0, "LC-ωPBE-D3(BJ)": -120.9, "CCSD(T)": -110.4, "ωB97M-V in C-PCM": -110.5}, "energy_without_thermal_terms_by_ωB97M-V_kJ_per_mol": -106.4}, "other_saddles_or_held_points": {"about": "These are the structures' own B3LYP-D4 energies, with no thermal terms, above the reactants' complex. None is on the paths above.", "list": [{"between": ["the products' complex", "intermediate 1"], "is_a_saddle": false, "energy_kJ_per_mol": -5.7, "changing_bonds_ang": ["N–Hf 3.84"]}, {"between": ["intermediate 4", "intermediate 1"], "is_a_saddle": true, "energy_kJ_per_mol": 2.8, "changing_bonds_ang": ["Hf–F 2.81"]}]}, "starts_in_the_search": 30097, "series": ["M(NH₂)₃–NHM(NH₂)₃, in which what changes is the element M", "Hf(NH₂)₃–NHHf(NH₂)₃ with each etchant"], "structures_ang": {"the separate cluster": ["N -1.636 -1.747 -0.387", "Hf -1.432 -0.371 1.144", "N -0.614 -1.346 2.783", "N -3.282 0.423 1.657", "N -0.098 1.051 0.463", "Hf 1.358 0.716 -0.966", "N 2.168 -1.188 -0.769", "N 0.540 0.934 -2.861", "N 2.884 2.105 -0.796", "H -1.476 -2.754 -0.355", "H -1.847 -1.484 -1.351", "H 0.381 -1.440 2.992", "H -1.143 -1.744 3.560", "H -3.407 1.201 2.308", "H -4.195 0.182 1.270", "H -0.136 1.984 0.888", "H 3.156 -1.442 -0.781", "H 1.620 -2.030 -0.587", "H 0.810 0.411 -3.695", "H -0.271 1.509 -3.093", "H 3.250 2.737 -1.508", "H 3.370 2.293 0.083"], "the reactants' complex": ["N -1.779 2.602 0.013", "Hf -1.510 0.340 -0.668", "N -2.109 1.212 -2.801", "N 0.590 1.512 -1.345", "N -0.785 0.191 1.483", "Hf 0.563 -1.587 1.830", "N 2.166 -2.763 0.573", "N -0.911 -3.064 1.630", "N 2.167 0.076 1.143", "F 2.200 -0.937 -1.552", "F 0.813 2.630 1.260", "O -0.405 -1.298 -1.167", "O 0.999 -1.692 3.626", "O -3.246 -0.343 -0.473", "H -1.894 3.292 -0.734", "H -0.907 2.839 0.523", "H -3.044 1.629 -2.777", "H -2.159 0.450 -3.485", "H 0.893 2.029 -0.504", "H 1.313 0.816 -1.574", "H -1.599 0.163 2.102", "H 2.287 -2.242 -0.319", "H 3.086 -2.818 1.019", "H -1.243 -3.695 2.360", "H -0.286 1.067 1.698", "H -1.408 -3.298 0.769", "H 3.050 0.005 1.652", "H -2.559 2.743 0.660", "H 0.561 -1.198 -1.367", "H 1.891 -3.721 0.347", "H -1.484 1.917 -3.201", "H 0.552 2.183 -2.115", "H 2.375 -0.084 0.145", "H 1.820 1.045 1.249"], "saddle 1": ["N 0.409 2.540 -1.874", "Hf -0.317 0.258 -1.825", "N 1.206 0.125 -3.643", "N 1.840 0.279 -0.584", "N -1.212 0.965 0.129", "Hf -1.569 -0.484 1.823", "N 0.575 0.351 2.458", "N -2.847 -1.773 0.781", "N -0.582 -2.251 2.997", "F 1.095 2.640 0.885", "F 1.120 -2.113 0.864", "O -0.256 -1.724 -1.378", "O -2.694 0.348 3.030", "O -1.788 0.406 -2.985", "H -0.340 3.189 -2.127", "H 1.192 2.748 -2.499", "H 2.193 0.258 -3.404", "H 1.140 -0.794 -4.092", "H 2.715 0.276 -1.110", "H 1.829 -0.564 0.008", "H -2.112 1.403 -0.097", "H 1.264 -0.348 2.164", "H 0.824 1.249 1.999", "H -3.826 -1.957 1.001", "H -2.586 -2.364 -0.009", "H -0.147 -2.026 3.895", "H -1.182 -3.065 3.144", "H 0.712 2.777 -0.910", "H 0.263 -1.966 -0.568", "H 0.684 0.476 3.468", "H 0.989 0.812 -4.371", "H 1.845 1.109 0.025", "H 0.173 -2.508 2.330", "H -0.608 1.725 0.475"], "intermediate 1": ["N -1.528 0.477 -1.873", "Hf -1.588 -1.245 -0.042", "N -1.812 0.716 1.213", "N -3.918 -0.785 -0.283", "N 0.633 -0.931 -0.073", "Hf 1.952 0.341 1.345", "N 3.670 -0.213 -0.445", "N 2.862 -1.337 2.258", "N 1.347 1.975 -0.325", "F 3.360 1.781 1.749", "F -1.308 2.889 -0.465", "O -1.744 -2.573 -1.610", "O 0.661 0.760 2.658", "O -1.743 -2.410 1.419", "H -1.465 1.436 -1.479", "H -0.723 0.355 -2.492", "H -2.655 0.764 1.789", "H -1.760 1.585 0.647", "H -4.126 0.106 -0.744", "H -4.397 -0.757 0.622", "H 0.892 -0.679 -1.032", "H 4.617 -0.103 -0.072", "H 3.602 -1.180 -0.772", "H 3.618 -1.906 1.876", "H 2.588 -1.751 3.150", "H 1.935 2.802 -0.202", "H 0.361 2.310 -0.319", "H -2.350 0.455 -2.482", "H -1.781 -2.274 -2.529", "H 3.627 0.374 -1.282", "H -0.991 0.750 1.855", "H -4.387 -1.510 -0.834", "H 1.526 1.648 -1.279", "H 1.026 -1.870 0.056"], "saddle 2": ["N -3.605 1.478 0.927", "Hf -1.600 0.905 0.539", "N -2.245 1.699 -1.715", "N -2.285 -1.172 -0.459", "N 0.304 0.199 -0.606", "Hf 1.457 -1.608 0.085", "N 2.863 0.223 1.050", "N 0.698 -1.694 2.180", "N 2.757 -1.137 -1.876", "F 1.913 2.673 0.077", "F 3.100 -2.769 0.464", "O -0.617 2.679 0.788", "O 0.232 -2.820 -0.672", "O -1.210 -0.056 2.190", "H 3.304 -1.950 -2.171", "H -4.109 1.250 1.785", "H -1.472 1.712 -2.385", "H -2.582 2.664 -1.653", "H -2.974 -1.642 0.134", "H -2.714 -1.095 -1.384", "H 0.027 0.010 -1.574", "H 3.849 0.121 0.796", "H 2.565 1.167 0.730", "H 1.368 -1.438 2.910", "H -0.304 -0.843 2.234", "H 2.180 -0.866 -2.677", "H 3.428 -0.376 -1.738", "H -4.266 1.942 0.302", "H 0.347 2.734 0.546", "H 2.842 0.237 2.072", "H -2.998 1.163 -2.154", "H -1.479 -1.817 -0.555", "H 0.323 -2.606 2.450", "H 0.902 1.033 -0.643"], "intermediate 2": ["N -3.549 -0.402 0.844", "Hf -2.094 0.042 -0.638", "N -2.624 2.418 0.099", "N -0.369 1.241 -1.836", "N -0.446 0.354 1.002", "Hf 1.233 -1.019 1.491", "N 2.556 0.663 0.180", "N 1.113 -1.979 -0.618", "N 3.355 -2.106 1.381", "F 2.031 -0.099 -2.459", "F 2.016 0.006 3.057", "O -3.289 0.599 -2.262", "O 0.304 -2.390 2.359", "O -1.656 -1.712 -1.194", "H 3.917 -1.921 2.217", "H -4.039 0.267 1.438", "H -2.157 3.142 -0.452", "H -3.627 2.604 0.021", "H -0.051 2.078 -1.339", "H -0.747 1.575 -2.725", "H -0.075 1.303 0.894", "H 2.233 1.619 0.350", "H 2.466 0.487 -0.839", "H 1.494 -2.924 -0.691", "H 0.097 -2.026 -0.860", "H 3.257 -3.123 1.319", "H 3.928 -1.824 0.580", "H -3.839 -1.337 1.132", "H -3.628 1.500 -2.343", "H 3.555 0.664 0.401", "H -2.377 2.599 1.075", "H 0.490 0.702 -2.068", "H 1.548 -1.397 -1.362", "H -1.026 0.395 1.846"], "saddle 3": ["N 1.025 3.426 -0.500", "Hf 1.482 1.694 1.136", "N 1.577 3.204 2.644", "N -0.979 2.091 1.530", "N 0.521 0.462 -0.632", "Hf -0.793 -1.330 -0.283", "N -0.659 -2.115 -2.577", "N 1.313 -2.386 -0.441", "N -2.687 -2.709 -0.580", "F -0.534 -4.349 -0.848", "F -2.209 0.139 -0.387", "O 1.324 0.010 2.327", "O -0.748 -1.709 1.554", "O 3.308 1.661 0.628", "H 0.036 3.670 -0.604", "H 1.360 3.182 -1.436", "H 0.795 3.597 3.168", "H 0.597 -0.627 2.134", "H -1.568 1.543 0.894", "H -1.271 3.067 1.447", "H -0.015 1.110 -1.215", "H 0.161 -1.809 -3.107", "H -0.584 -3.133 -2.438", "H 1.885 -2.287 0.399", "H 0.996 -3.367 -0.521", "H -3.267 -2.556 -1.409", "H -2.217 -3.626 -0.672", "H 1.506 4.289 -0.236", "H 1.911 -2.178 -1.243", "H -1.476 -1.937 -3.165", "H 2.418 3.706 2.931", "H -1.227 1.800 2.479", "H -3.313 -2.738 0.227", "H 1.331 0.206 -1.204"], "intermediate 3": ["N 3.076 0.489 1.226", "Hf 1.316 -1.204 1.283", "N 2.296 -2.048 2.989", "N 0.490 0.369 3.088", "N 0.343 0.423 -0.057", "Hf -1.511 -0.063 -1.343", "N 0.427 -1.099 -2.356", "N -3.834 0.520 -1.783", "N -1.080 2.317 -2.073", "F -1.809 -0.120 -3.408", "F -2.263 0.940 0.337", "O -0.520 -2.129 1.495", "O -2.049 -1.797 -0.777", "O 2.149 -2.160 -0.133", "H 3.279 0.811 0.277", "H 3.950 0.108 1.598", "H 3.022 -2.765 2.957", "H -1.116 -2.067 0.705", "H -0.371 0.848 2.812", "H 1.142 1.101 3.382", "H 0.057 1.231 0.500", "H 0.125 -1.823 -3.009", "H 0.976 -0.432 -2.905", "H -3.933 1.490 -2.091", "H -4.243 -0.059 -2.519", "H -1.831 2.703 -2.650", "H -0.947 2.965 -1.293", "H 2.873 1.328 1.775", "H -4.417 0.419 -0.950", "H 1.068 -1.532 -1.668", "H 2.216 -1.747 3.962", "H 0.261 -0.162 3.932", "H -0.231 2.372 -2.642", "H 1.090 0.773 -0.663"], "saddle 4": ["N -1.202 -1.948 -0.253", "Hf -0.283 -0.291 -1.897", "N -1.255 -1.884 -3.389", "N -2.678 0.288 -1.869", "N -0.138 0.896 -0.021", "Hf 1.636 0.451 1.602", "N 2.640 -1.244 0.468", "N -0.218 1.037 3.149", "N 1.410 2.911 1.849", "F 0.455 -1.258 1.990", "F 2.861 1.399 0.199", "O 0.054 1.030 -3.218", "O 2.778 0.462 3.129", "O 1.417 -1.306 -1.756", "H -0.654 -1.801 0.608", "H -1.044 -2.916 -0.541", "H -0.523 -2.403 -3.884", "H -1.834 -1.449 -4.112", "H -3.024 0.503 -2.808", "H -2.837 1.131 -1.311", "H -0.097 1.890 -0.259", "H 3.630 -1.082 0.269", "H 2.583 -2.153 0.931", "H -1.014 1.514 2.718", "H -0.574 0.154 3.521", "H 1.555 3.253 2.801", "H 2.136 3.331 1.265", "H -2.188 -1.886 0.007", "H 0.065 1.609 3.948", "H 1.982 -1.318 -0.757", "H -1.843 -2.586 -2.931", "H -3.305 -0.426 -1.489", "H 0.518 3.298 1.533", "H -1.008 0.794 0.509"], "intermediate 4": ["N -1.733 -0.764 -0.895", "Hf -1.674 1.422 0.327", "N -4.007 1.217 -0.302", "N -1.849 -0.008 1.916", "N 0.584 1.535 0.507", "Hf 2.136 0.093 -0.412", "N 1.140 -1.613 -1.256", "N 1.216 -0.965 1.564", "N 3.684 -1.679 0.325", "F 3.821 0.231 -1.604", "F 3.340 1.064 0.980", "O -1.395 2.093 -1.669", "O 1.411 1.152 -2.061", "O -2.097 3.009 1.274", "H 3.286 -2.578 0.604", "H -2.110 -0.703 -1.843", "H -4.608 1.141 0.524", "H -4.228 0.412 -0.894", "H -1.991 -1.015 1.846", "H -1.987 0.244 2.896", "H 0.794 1.613 1.506", "H -2.262 -1.499 -0.422", "H 1.001 -1.688 -2.265", "H 1.202 -1.986 1.515", "H 0.244 -0.664 1.739", "H 4.321 -1.865 -0.452", "H 4.262 -1.354 1.104", "H -0.755 -1.107 -0.990", "H -1.695 1.577 -2.427", "H 1.182 -2.563 -0.885", "H -4.323 2.046 -0.812", "H 0.496 1.480 -1.965", "H 1.752 -0.724 2.401", "H 0.842 2.450 0.125"], "saddle 5": ["N 2.410 -2.692 1.486", "Hf 0.175 -1.980 0.836", "N -0.129 -2.779 3.090", "N 0.934 0.002 2.206", "N 1.054 -0.818 -0.728", "Hf -0.338 1.877 -1.206", "N -1.364 0.039 -2.439", "N -0.155 4.009 -1.033", "N -1.994 2.765 -2.734", "F 1.330 1.954 0.020", "F 0.947 1.610 -2.864", "O -1.686 -1.138 0.946", "O -1.599 1.403 0.168", "O -0.171 -3.636 -0.005", "H 2.432 -3.539 2.060", "H 2.958 -1.990 1.990", "H -1.117 -2.726 3.357", "H 0.387 -2.251 3.800", "H 1.119 0.776 1.555", "H 1.769 -0.105 2.786", "H 1.749 -0.097 -0.535", "H -0.953 -0.803 -2.032", "H -2.378 -0.043 -2.341", "H -0.791 4.748 -1.332", "H 0.482 4.409 -0.343", "H -1.680 2.668 -3.705", "H -2.891 2.276 -2.677", "H 2.940 -2.910 0.638", "H -1.707 -0.164 0.684", "H -1.151 0.024 -3.439", "H 0.146 -3.759 3.203", "H 0.191 0.322 2.832", "H -2.198 3.757 -2.599", "H 1.276 -1.208 -1.645"], "the products' complex": ["N -2.457 -3.026 -1.063", "Hf -1.082 -1.811 -0.005", "N -0.272 -3.676 1.301", "N -0.049 -0.728 1.880", "N -2.898 -2.035 1.755", "Hf 1.889 2.169 -0.288", "N 1.221 0.708 -2.103", "N 1.421 3.912 -2.158", "N 2.299 3.944 0.807", "F -0.180 2.265 -0.147", "F 3.677 2.042 -1.293", "O 2.196 0.862 1.043", "O 0.437 -1.920 -1.122", "O -1.834 0.070 -0.382", "H -3.402 -3.279 -0.771", "H -2.278 -3.489 -1.955", "H -0.786 -3.865 2.166", "H 0.709 -3.563 1.569", "H 0.282 -1.338 2.631", "H 0.773 -0.156 1.576", "H -0.704 -0.075 2.319", "H 1.968 0.570 -2.787", "H 0.420 1.078 -2.621", "H 2.213 4.546 -2.287", "H 0.942 -0.237 -1.762", "H -3.152 -3.005 1.959", "H 2.244 4.900 0.451", "H -0.320 -4.535 0.746", "H -1.267 0.863 -0.314", "H -2.683 -1.601 2.656", "H -3.753 -1.582 1.421", "H 2.580 3.998 1.786", "H 1.233 3.495 -3.073", "H 0.613 4.499 -1.938"], "saddle 6": ["N 0.012 -2.275 -2.684", "Hf 0.230 -0.162 -1.214", "N 1.058 0.473 -3.443", "N -2.011 0.153 -2.496", "N -0.996 -1.107 0.275", "Hf -0.051 0.338 3.250", "N 1.425 -1.214 2.221", "N 1.487 1.783 1.900", "N -1.450 1.547 1.759", "F -0.569 1.945 4.406", "F 1.379 0.100 4.694", "O 0.096 1.690 -0.661", "O -1.343 -0.941 3.711", "O 1.943 -0.774 -0.594", "H -0.381 -3.039 -2.130", "H 0.921 -2.603 -3.022", "H 0.325 0.604 -4.145", "H 1.707 -0.217 -3.831", "H -2.423 -0.711 -2.856", "H -1.964 0.802 -3.286", "H -1.984 -0.908 0.432", "H 2.330 -1.203 2.696", "H 1.066 -2.168 2.313", "H 2.461 1.475 1.872", "H 1.131 1.799 0.920", "H -0.999 1.615 0.819", "H -2.365 1.111 1.631", "H -0.586 -2.180 -3.508", "H 1.497 2.750 2.232", "H 1.607 -1.059 1.204", "H 1.572 1.356 -3.396", "H -2.694 0.547 -1.844", "H -1.620 2.498 2.092", "H -0.812 -2.024 0.681"]}, "run_times": ["search by a learned potential (OrbMol-v2) plus a model of solvation, 3 runs (34 atoms): 956 to 1,030 s each on 32 vCPUs (AMD EPYC).", "convergence of saddles, with the descents to their ends, by B3LYP-D4 in C-PCM water, in PySCF, 25 runs (34 atoms): 608 to 3,615 s each on 16 vCPUs (AMD EPYC, Intel Xeon).", "relaxation of the lowest candidates by B3LYP-D4 in C-PCM water, in PySCF, 16 runs (34 atoms): 165 to 1,280 s each on 16 vCPUs (AMD EPYC, Intel Xeon).", "search by a learned potential (OrbMol-v2) plus a model of solvation, 9 runs (11 to 34 atoms): 81 to 3,625 s each on 16 vCPUs (AMD EPYC, Intel Xeon).", "vibrations by B3LYP-D4 in C-PCM water, in PySCF, 16 runs (34 atoms): 1,071 to 1,587 s each on 32 vCPUs (AMD EPYC, Intel Xeon).", "def2-TZVPD single points in PySCF, in four functionals in SMD water, and in ωB97M-V also in C-PCM and a vacuum, 23 runs (34 atoms): 1,009 to 1,780 s each on 8 vCPUs (AMD EPYC, Intel Xeon).", "relaxation of the lowest candidates by B3LYP-D4 in C-PCM water, in PySCF (22 atoms): 542 s on 8 vCPUs (AMD EPYC).", "vibrations by B3LYP-D4 in C-PCM water, in PySCF (22 atoms): 564 s on 16 vCPUs (AMD EPYC).", "relaxation of the lowest candidates by B3LYP-D4 in C-PCM water, in PySCF, 7 runs (2 to 13 atoms): 12 to 235 s each on 4 vCPUs (AMD EPYC, Intel Xeon).", "vibrations by B3LYP-D4 in C-PCM water, in PySCF, 6 runs (2 to 13 atoms): 7 to 292 s each on 4 vCPUs (AMD EPYC, Intel Xeon).", "def2-TZVPD single points in PySCF, in four functionals in SMD water, and in ωB97M-V also in C-PCM and a vacuum, 6 runs (2 to 22 atoms): 11 to 666 s each on 4 vCPUs (AMD EPYC, Intel Xeon).", "search by a learned potential (OrbMol-v2) plus a model of solvation (2 atoms): 11 s on 4 vCPUs (AMD EPYC)."]}